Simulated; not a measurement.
{"formula": "Sr2Nb2O7", "space_group": "Cmc2_1", "property": "piezoelectric response", "method": {"name": "r²SCAN, from the Berry phases and stresses of strained cells, the Born charges and the vibrations at Γ, at 0 K", "program": "dft", "known_error": "In our tests of r²SCAN on three crystals like wurtzite, d₃₃ was 2 to 20% from the measured one, and a soft crystal's coefficients, or those whose electrons' and atoms' parts largely cancel, can be much further off."}, "notes": ["The coefficients are the independent ones of one domain, in Voigt's notation, with x along a and y in the plane of a and b. e is for a held strain, and d for a free crystal.", "The remaining notes are on the crystal's structure and ground state.", "In a wide-gap oxide of Ti, V, Nb, Ta, Mo or W, the gap in r²SCAN is typically 0 to 15% below the measured edge of absorption, by our tests."], "structure": {"cell": {"a": 3.961, "b": 26.88, "c": 5.736}, "sites": [["Sr", "4a", 0, 0.0515, 0], ["Sr", "4a", 0, 0.2078, 0.4339], ["Nb", "4a", 0, 0.3383, 0.4677], ["Nb", "4a", 0, 0.4419, 0.9989], ["O", "4a", 0, 0.0486, 0.5265], ["O", "4a", 0, 0.1508, 0.0029], ["O", "4a", 0, 0.2855, 0.6798], ["O", "4a", 0, 0.3001, 0.2056], ["O", "4a", 0, 0.3895, 0.7947], ["O", "4a", 0, 0.4073, 0.3027], ["O", "4a", 0, 0.4924, 0.752]], "relaxed_in": "r²SCAN", "starting_structure": "a measured one from the Crystallography Open Database"}, "values": {"largest_longitudinal_e_C_per_m2": 2.9, "largest_longitudinal_d_pC_per_N": 24.2, "largest_shear_d_pC_per_N": 28.3, "size_of_hydrostatic_d_pC_per_N": 6.8, "largest_longitudinal_g_mV_m_per_N": 61.4, "largest_thickness_coupling_k2_percent": 12.4, "largest_shear_thickness_coupling_k2_percent": 7.9, "largest_clamped_film_e31f_C_per_m2": 2.76, "largest_harvesting_figure_GPa": 21.3, "e_C_per_m2": {"e15": -1.51, "e24": 0.85, "e31": 0.9, "e32": 0.25, "e33": -2.9}, "d_pC_per_N": {"d15": -15.2, "d24": 22.4, "d31": 11.4, "d32": 6.0, "d33": -24.2}, "elastic_constants_GPa": {"C11": 305, "C12": 59.7, "C13": 122, "C22": 130, "C23": 49.8, "C33": 190, "C44": 37.9, "C55": 99.2, "C66": 63.2}}, "ground_state": {"method": "r²SCAN", "program": "dft", "energy_above_hull_meV_per_atom": 0, "magnetic_order": "none"}, "notes_on_the_results": {"notes": ["The longitudinal e is largest in size along c, at −2.90 C/m². Of that, −0.13 comes from the electrons with the atoms held, and −2.77 from the atoms' shifts.", "A plate's most nearly longitudinal thickness vibration has a coupling k² of up to 12.4%, with the plate's normal along c. Along it, the static permittivity with the cell held is 35.3, and the stiffness against stretching is 190 GPa. A shear thickness vibration's k² is up to 7.9%, with the normal along (x, y, z) = (0.58, 0.00, 0.81).", "In a film that its substrate holds in the plane, the transverse coefficient e₃₁,f, which is the charge on its faces for a stretch in the plane, is up to 2.76 C/m² in size, with the film's normal along c. The harvesting figure e₃₁,f²/ε is up to 21.3 GPa, with the normal along c, where the film's relative permittivity is 40.3.", "In size, the largest longitudinal d is 24.2 pC/N, along c. The largest voltage coefficient g of a plate with electrodes on its faces, which is d over the free crystal's permittivity, both along its normal, is 61.4 mV m/N, along c. The largest shear coefficient of any cut is 28.3 pC/N in size, with the field along (x, y, z) = (0.00, 0.51, 0.86), and the shear in a plane that contains the field. The hydrostatic coefficient, which is the polarisation that an equal pressure on all sides gives, is 6.8 pC/N in size. For a field along the polar axis, in whichever sense gives the larger result, the least of the three principal strain coefficients is −11.4 pC/N."]}, "run_times": {"this_property": ["r²SCAN DFPT Γ-point phonons, permittivity and Born charges with their ground state (22 atoms, 40 k-points, 120-point k-mesh for the field's response in a reduced basis): 9.2 min on 16 vCPUs (AMD EPYC).", "r²SCAN single point with Berry-phase polarisation, 7 runs (22 atoms, 245 k-points): 48 s to 3.2 min each on 16 vCPUs, summing to 12 min.", "Together these used 5.8 vCPU-hours."]}}